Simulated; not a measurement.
{"material": "Ta2Be", "structure_type": "space group I4/mcm", "space_group": "I4/mcm (140)", "method": "Plane-wave PAW DFT, on a perfect, fully ordered crystal. r²SCAN, PBEsol and RPBE each relaxed it at 0 K within its space group, and searched its primitive cell for a lower electronic or magnetic state. Each keeps its own lattice. The main method is r²SCAN, whose lattice and moments any further method takes, with no such search. Spin–orbit coupling is left out unless it's named. Each film or square line is a flawless single crystal at 295 K, with the bulk's bands, and with walls that are assumed to scatter every electron diffusely. Grain boundaries, liners, surface states and confinement are left out, so the narrowest widths only show that model's limit. It's solved in the relaxation-time approximation, in which each state takes the transport time of the nearest patch of the Fermi surface in the bulk's full Boltzmann solution for scattering by phonons. A mean is over 192 evenly spread orientations, as for long grains in series.", "lab_check": "This model passed its lab check on elemental metals' films. With diffuse faces the main method differed from 16 measured rises in resistivity of thin single-crystal films, of 6 elemental metals and nearly all from one laboratory, by 39% on average (12 too low), where our limit for passing is 50%, and gave about half of the one magnet's. It differed from 12 less certain values by a factor of 1.5 on average. An earlier study of this model missed a stricter limit on more films. Lines are unchecked. No compound has a firm check.", "conventional_cell_by_method": {"r²SCAN": {"a_A": 6.0134, "c_A": 4.8921}, "PBEsol": {"a_A": 5.9884, "c_A": 4.8356}, "RPBE": {"a_A": 6.0732, "c_A": 4.9356}}, "primitive_cell_in_r²SCAN": {"vectors_A": [[-3.0067, 3.0067, 2.446], [3.0067, -3.0067, 2.446], [3.0067, 3.0067, -2.446]], "fractional_sites": [["Ta", 0.6603, 0.1603, 0.8206], ["Ta", 0.3397, 0.8397, 0.1794], ["Ta", 0.1603, 0.3397, 0.5], ["Ta", 0.8397, 0.6603, 0.5], ["Be", 0.25, 0.25, 0.0], ["Be", 0.75, 0.75, 0.0]]}, "largest_difference_from_a_fuller_solution_on_the_Cartesian_axes_at_5_to_20_nm_percent": {"r²SCAN": 0.4, "PBEsol": 0.2, "RPBE": 0.3, "r²SCAN with spin–orbit coupling": 0.2}, "widths_nm": [2, 3, 4, 5, 7, 10, 15, 20, 30, 50], "mean_resistivity_uohm_cm": {"r²SCAN": {"bulk": 31.6, "film": [62.2, 52.4, 47.3, 44.1, 40.4, 37.6, 35.5, 34.4, 33.4, 32.7], "line": [94.6, 73.4, 62.7, 56.3, 48.9, 43.4, 39.3, 37.2, 35.3, 33.7]}, "PBEsol": {"bulk": 36.9, "film": [67.6, 57.7, 52.6, 49.4, 45.7, 42.9, 40.8, 39.8, 38.8, 38.0], "line": [98.7, 78.1, 67.6, 61.3, 54.1, 48.7, 44.6, 42.5, 40.6, 39.1]}, "RPBE": {"bulk": 34.5, "film": [65.6, 55.6, 50.4, 47.1, 43.4, 40.6, 38.4, 37.4, 36.4, 35.6], "line": [98.1, 76.7, 65.9, 59.4, 52.0, 46.4, 42.2, 40.2, 38.2, 36.7]}, "r²SCAN with spin–orbit coupling": {"bulk": 34.7, "film": [66.0, 55.9, 50.6, 47.4, 43.6, 40.8, 38.6, 37.6, 36.6, 35.8], "line": [98.8, 77.2, 66.3, 59.7, 52.2, 46.7, 42.5, 40.4, 38.4, 36.9]}}, "least_and_most_of_the_orientations_tried_in_r²SCAN_uohm_cm": {"film": {"5 nm": [29.0, 52.5], "10 nm": [25.8, 44.0], "20 nm": [24.2, 39.8]}, "line": {"5 nm": [35.3, 66.2], "10 nm": [28.9, 50.7], "20 nm": [25.7, 43.0]}}, "by_top_face_in_r²SCAN_uohm_cm": {"(001), with the current along [100]": {"film": {"5 nm": 50.3, "10 nm": 43.0, "20 nm": 39.4}, "line": {"5 nm": 60.2, "10 nm": 47.7, "20 nm": 41.6}}, "(001), with the current at right angles to [100]": {"film": {"5 nm": 50.3, "10 nm": 43.0, "20 nm": 39.4}, "line": {"5 nm": 60.2, "10 nm": 47.6, "20 nm": 41.6}}, "(100), with the current along [001]": {"film": {"5 nm": 29.0, "10 nm": 25.8, "20 nm": 24.2}, "line": {"5 nm": 35.3, "10 nm": 28.9, "20 nm": 25.7}}, "(100), with the current at right angles to [001]": {"film": {"5 nm": 45.5, "10 nm": 40.6, "20 nm": 38.2}, "line": {"5 nm": 60.1, "10 nm": 47.6, "20 nm": 41.6}}, "(110), with the current along [001]": {"film": {"5 nm": 29.4, "10 nm": 26.0, "20 nm": 24.3}, "line": {"5 nm": 35.4, "10 nm": 29.0, "20 nm": 25.7}}, "(110), with the current at right angles to [001]": {"film": {"5 nm": 52.5, "10 nm": 44.0, "20 nm": 39.8}, "line": {"5 nm": 66.0, "10 nm": 50.6, "20 nm": 43.0}}, "(101), with the current along [11-1]": {"film": {"5 nm": 46.7, "10 nm": 39.4, "20 nm": 35.9}, "line": {"5 nm": 60.5, "10 nm": 46.0, "20 nm": 39.0}}, "(101), with the current at right angles to [11-1]": {"film": {"5 nm": 47.8, "10 nm": 40.6, "20 nm": 37.1}, "line": {"5 nm": 62.2, "10 nm": 47.5, "20 nm": 40.5}}, "(111), with the current along [10-1]": {"film": {"5 nm": 43.9, "10 nm": 37.0, "20 nm": 33.7}, "line": {"5 nm": 54.0, "10 nm": 41.9, "20 nm": 36.0}}, "(111), with the current at right angles to [10-1]": {"film": {"5 nm": 48.3, "10 nm": 40.7, "20 nm": 37.0}, "line": {"5 nm": 60.5, "10 nm": 46.5, "20 nm": 39.8}}}, "mean_resistivity_of_a_10_nm_line": {"range_across_methods_as_percent_of_their_mean": 11.0, "over_copper's_in_the_same_functional": {"r²SCAN": 5.35, "PBEsol": 6.06, "RPBE": 5.35, "r²SCAN with spin–orbit coupling": 5.75}}, "mean_resistivity_of_a_5_nm_line": {"range_across_methods_as_percent_of_their_mean": 8.5, "over_copper's_in_the_same_functional": {"r²SCAN": 3.88, "PBEsol": 4.27, "RPBE": 3.85, "r²SCAN with spin–orbit coupling": 4.12}}, "run_times": ["r²SCAN relaxation of the crystal, with a search for lower electronic states, in the DFT code (6 atoms): 197 s on 32 vCPUs (AMD EPYC).", "PBEsol relaxation of the crystal, with a search for lower electronic states, in the DFT code (6 atoms): 165 s on 32 vCPUs (Intel Xeon).", "RPBE relaxation of the crystal, with a search for lower electronic states, in the DFT code (6 atoms): 128 s on 32 vCPUs (AMD EPYC).", "r²SCAN phonons and phonon-limited resistivity, in the DFT code (6 atoms): 1,411 s on 32 vCPUs (AMD EPYC).", "PBEsol phonons and phonon-limited resistivity, in the DFT code (6 atoms): 1,528 s on 32 vCPUs (AMD EPYC 9755).", "RPBE phonons and phonon-limited resistivity, in the DFT code (6 atoms): 147 s on one H100.", "r²SCAN with spin–orbit coupling phonons and phonon-limited resistivity, in the DFT code (6 atoms): 637 s on one H100."]}